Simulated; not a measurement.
{"formula": "AcFeHfO5", "space_group": "C2/c", "property": "band gap", "method": {"name": "HSE06, without phonons or spin–orbit coupling, but for the values that name the coupling", "program": "dft", "known_error": "In our tests on 44 magnetic insulators of 3d metals, HSE06 missed the measured gap, mostly an edge of absorption, by 0.7 eV on average, and was usually too wide."}, "notes": ["Whether the gap is direct is judged in the zone of the magnetic cell, which is twice as large as the crystal's primitive cell and folds its bands.", "Excitations within a partly filled d shell can absorb light far below this gap.", "That is with the moments along c, and is only an estimate, since a magnet's band edges may be other states in the two methods.", "The remaining notes are on the crystal's structure and ground state.", "r²SCAN+U can choose the wrong magnetic order, or give one to a crystal that really has none."], "values": {"band_gap_eV": 4.43, "gap_type": "direct", "least_direct_gap_eV": 4.43, "band_gap_with_spin_orbit_eV": 4.41, "sizes_of_the_largest_moments_within_atomic_spheres_μB": {"Fe": 3.81, "O": 0.17}}, "structure": {"cell": {"a": 6.981, "b": 9.565, "c": 7.558, "beta": 112.05}, "sites": [["Fe", "4e", 0, 0.3169, 0.25], ["Ac", "4e", 0, 0.6687, 0.25], ["Hf", "4a", 0, 0, 0], ["O", "4e", 0, 0.9251, 0.25], ["O", "8f", 0.1043, 0.2035, 0.1019], ["O", "8f", 0.1873, 0.4423, 0.4199]], "relaxed_in": "r²SCAN+U (U = 2.5 eV on Fe)", "starting_structure": "a calculated one from the Alexandria database"}, "ground_state": {"method": "r²SCAN+U", "program": "dft", "energy_above_hull_meV_per_atom": 55, "band_gap_eV": 3.3, "band_gap_with_spin_orbit_eV": 3.28, "magnetic_order": "antiferromagnetic"}, "notes_on_the_results": {"notes": ["The gap with spin–orbit coupling is HSE06's, less the 0.02 eV that the coupling takes from the gap in r²SCAN+U on this structure."]}, "run_times": {"this_property": ["HSE06 single point with band energies (32 atoms, 8 k-points, bands at 1 k-point, spin-polarised): 68 s on 32 vCPUs (Intel Xeon)."]}}